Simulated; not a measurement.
{"formula": "Nb14WMo", "space_group": "Cmmm", "property": "orbital make-up of the electronic states", "method": {"name": "r²SCAN, with Löwdin's projections of the states", "program": "our DFT code", "known_error": "In our tests on 61 crystals, our DFT code and VASP agreed within 0.05 eV on a centre and 1 point on a share nine times in ten, but another choice of orbitals often changes a share by 10 to 60% of itself, and typically moves a centre by 0.1 eV, or by 0.3 for an early metal's d and 0.7 for a metal's p."}, "notes": ["Our DFT code projects the states on free atoms' orbitals, made orthogonal by Löwdin's method, and our own script averages over energy, so counts and shares are approximate.", "A shell's centre is the mean energy of the middle 80% of its filled states, over all its element's atoms, and its marks are the means around their 10% and 90% points. Its count includes its share of the bonds, so a formally empty shell has one too.", "Energies are from the Fermi level, and states are counted down to −17 eV. A shell may have gaps between its marks, so its centre is a mean and needn't be a level. Weight in a distant band can pull a mark far out, and the centre too.", "Densities of states are of both spins, and are converged to about 5%, except beside narrow peaks and in dips. Those at the Fermi level are averaged over about 0.1 eV, so beside a steep edge they take in its tail.", "The rest of the states lies in shells that aren't named, such as most elements' outer s, or in no orbital, as between the atoms. Most metals' empty p shells aren't projected on, so their neighbours' counts and shares take in part of that weight.", "These states are calculated without spin–orbit coupling, which would split W 5d."], "values": {"filled_shells": {"Nb 4d": {"electrons_per_atom": 4.2, "centre_eV": -1.72, "lower_mark_eV": -3.4, "upper_mark_eV": -0.3}, "W 5d": {"electrons_per_atom": 4.9, "centre_eV": -1.93, "lower_mark_eV": -3.5, "upper_mark_eV": -0.4}, "Mo 4d": {"electrons_per_atom": 5.3, "centre_eV": -1.91, "lower_mark_eV": -3.5, "upper_mark_eV": -0.5}}, "states_at_the_fermi_level_per_eV_per_atom": 1.2, "mean_states_per_eV_per_atom_in_ranges_from_the_fermi_level": {"−1.5 to 0 eV": 1.41, "−0.3 to 0 eV": 1.45, "0 to 0.3 eV": 1.01, "0 to 1.5 eV": 0.6}, "shares_at_the_fermi_level_percent": {"Nb 4d": 78, "W 5d": 4, "Mo 4d": 4, "the rest": 14}, "states_at_the_fermi_level_per_eV_per_atom_of_its_element": {"Nb 4d": 1.07, "W 5d": 0.81, "Mo 4d": 0.79}}, "structure": {"cell": {"a": 6.551, "b": 9.289, "c": 9.305}, "sites": [["Nb", "2a", 0, 0, 0], ["Nb", "2b", 0.5, 0, 0], ["Nb", "4e", 0.25, 0.25, 0], ["Nb", "4f", 0.25, 0.25, 0.5], ["Nb", "8n", 0, 0.2511, 0.2488], ["Nb", "8o", 0.249, 0, 0.2599], ["W", "2c", 0.5, 0, 0.5], ["Mo", "2d", 0, 0, 0.5]], "relaxed_in": "r²SCAN", "starting_structure": "a calculated one from the Alexandria database"}, "ground_state": {"method": "r²SCAN", "program": "our DFT code", "energy_above_hull_meV_per_atom": 8, "magnetic_order": "none"}, "notes_on_the_results": {"notes": ["Within 1.5 eV of the Fermi level the density of states, per eV and atom and averaged over about 0.1 eV, is highest (1.75) at the lower end of that range. Within 1.5 eV of the Fermi level it is lowest (0.38) at +0.90 eV."]}, "run_times": {"this_property": ["Our DFT code, r²SCAN single point with density of states (16 atoms, 196 k-points, 1,008-point k-mesh for the density of states): 44 s on 16 vCPUs (AMD EPYC)."]}}